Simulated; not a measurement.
{"material": "amorphous Sc₀.₇Hf₀.₃O₁.₄₁N₀.₁₆ on GaN", "family": "amorphous insulators on GaN and silicon carbide", "design": {"channel": "GaN", "host": "Sc", "guest": "Hf", "share": 0.3, "nitrogen": 0.1}, "what": "one periodic stack of amorphous Sc₀.₇Hf₀.₃O₁.₄₁N₀.₁₆ and GaN(0001), with two interfaces", "formula": "Ga120Hf13Sc30H18N128O68", "method": "Quenched from the melt with the learned potential PET-MAD, and partly relaxed in r²SCAN with the channel's inner planes held. The barriers use this stack's line-up, HSE06 edges for the channel, and dielectric-dependent PBE0 edges for the vibrating glass. The channel is two mirrored halves, whose backs are capped with hydrogen and face each other across a gap.", "check_against_measurements": {"summary": "Barriers for holes were compared with 18 photoemission values from three groups, mostly of simple oxides on GaN. A change of insulator within one group's values was 0.63 eV off, against 1.03 eV for predicting no change, but among the metal oxides alone it was hardly better than predicting no change. Barriers for electrons failed the same check (1.6 eV off, no better than no change), and oxynitrides, the interface's own dipole and the other properties are unchecked.", "properties": {"barrier for holes": {"bar": "missed, with an error in a change of 0.63 eV, where 0.5 was allowed and predicting no change gives 1.03", "least_change_taken_as_resolved": "0.65 eV"}}, "failed": {"barrier for electrons": "an error in a change of 1.63 eV, against a bar of 0.50 and 1.60 for predicting no change"}}, "known_limit": "Against 12 measured cases on GaN and SiC, ten of this method's conduction edges were within about 0.8 eV, as often high as low. MgO's was about 3 eV too low, and that of an oxide of Al and Ti 1.5 eV too high. So a change in the barrier for electrons between insulators was no better than predicting none.", "caveats": ["By our own rule, a cell is partly crystallised if its cations' strongest Bragg peak is over half a perfect crystal's. Glassy ones have 0.15 to 0.4 of it, and some lie between.", "The hybrid's gaps of these glasses can miss those of real films by about 2 eV either way. Silica's is 9.9 eV against a measured 8.9 (Afanas'ev and Stesmans, 2000), and MgO's barriers on GaN are 2.3 eV for holes and 0.1 for electrons, against a measured 1.2 and 2.8 (Supardan and colleagues, 2019)."], "quench_ps": 13.8, "partly_crystallised": false, "strongest_bragg_peak_of_the_cations": 0.279, "barriers_ev": {"electrons": 1.89, "holes": -0.125}, "r2scan_gap_at_one_k_point_ev": 1.625, "largest_force_left_ev_angstrom": 0.055, "structure_from_learned_potential": {"lattice_angstrom": [[9.567, 5.524, 0.0], [-9.567, 5.524, 0.0], [0.0, 0.0, 46.594]], "sites_fractional": [["Ga", 0.9992, 0.5042, 0.5949], ["Ga", 0.1683, 0.8414, 0.6045], ["Ga", 0.0011, 0.009, 0.6018], ["Ga", 0.1679, 0.3417, 0.6031], ["Ga", 0.3357, 0.6722, 0.6048], ["Ga", 0.3324, 0.1729, 0.6037], ["Ga", 0.4995, 0.5052, 0.6014], ["Ga", 0.6714, 0.8388, 0.5992], ["Ga", 0.5008, 0.0016, 0.6009], ["Ga", 0.6629, 0.3339, 0.6012], ["Ga", 0.8323, 0.671, 0.6016], ["Ga", 0.8278, 0.1696, 0.6029], ["N", 0.1683, 0.6731, 0.59], ["N", 0.3324, 0.0048, 0.5893], ["N", 0.1665, 0.1744, 0.5885], ["N", 0.3324, 0.5063, 0.5889], ["N", 0.4994, 0.8333, 0.588], ["N", 0.4982, 0.337, 0.5884], ["N", 0.668, 0.6694, 0.5871], ["N", 0.8365, 0.0094, 0.5876], ["N", 0.6656, 0.1702, 0.5875], ["N", 0.8315, 0.5026, 0.5879], ["N", 0.0018, 0.8396, 0.5896], ["N", 0.9974, 0.3355, 0.589], ["Ga", 0.1695, 0.6698, 0.5463], ["Ga", 0.3331, 0.0012, 0.547], ["Ga", 0.1671, 0.1677, 0.5467], ["Ga", 0.3332, 0.5009, 0.5468], ["Ga", 0.4997, 0.833, 0.5462], ["Ga", 0.4989, 0.3332, 0.5465], ["Ga", 0.6667, 0.6667, 0.5457], ["Ga", 0.8342, 0.0014, 0.546], ["Ga", 0.6666, 0.1668, 0.546], ["Ga", 0.8313, 0.5002, 0.5454], ["Ga", 0.0006, 0.8344, 0.5469], ["Ga", 0.9998, 0.3314, 0.546], ["N", 0.0, 0.5, 0.5327], ["N", 0.1667, 0.8333, 0.5327], ["N", 0.0, 0.0, 0.5327], ["N", 0.1667, 0.3333, 0.5327], ["N", 0.3333, 0.6667, 0.5327], ["N", 0.3333, 0.1667, 0.5327], ["N", 0.5, 0.5, 0.5327], ["N", 0.6667, 0.8333, 0.5327], ["N", 0.5, 0.0, 0.5327], ["N", 0.6667, 0.3333, 0.5327], ["N", 0.8333, 0.6667, 0.5327], ["N", 0.8333, 0.1667, 0.5327], ["Ga", 0.0, 0.5, 0.4907], ["Ga", 0.1667, 0.8333, 0.4907], ["Ga", 0.0, 0.0, 0.4907], ["Ga", 0.1667, 0.3333, 0.4907], ["Ga", 0.3333, 0.6667, 0.4907], ["Ga", 0.3333, 0.1667, 0.4907], ["Ga", 0.5, 0.5, 0.4907], ["Ga", 0.6667, 0.8333, 0.4907], ["Ga", 0.5, 0.0, 0.4907], ["Ga", 0.6667, 0.3333, 0.4907], ["Ga", 0.8333, 0.6667, 0.4907], ["Ga", 0.8333, 0.1667, 0.4907], ["N", 0.1667, 0.6667, 0.477], ["N", 0.3333, 1.0, 0.477], ["N", 0.1667, 0.1667, 0.477], ["N", 0.3333, 0.5, 0.477], ["N", 0.5, 0.8333, 0.477], ["N", 0.5, 0.3333, 0.477], ["N", 0.6667, 0.6667, 0.477], ["N", 0.8333, 1.0, 0.477], ["N", 0.6667, 0.1667, 0.477], ["N", 0.8333, 0.5, 0.477], ["N", 0.0, 0.8333, 0.477], ["N", 1.0, 0.3333, 0.477], ["Ga", 0.1667, 0.6667, 0.435], ["Ga", 0.3333, 1.0, 0.435], ["Ga", 0.1667, 0.1667, 0.435], ["Ga", 0.3333, 0.5, 0.435], ["Ga", 0.5, 0.8333, 0.435], ["Ga", 0.5, 0.3333, 0.435], ["Ga", 0.6667, 0.6667, 0.435], ["Ga", 0.8333, 1.0, 0.435], ["Ga", 0.6667, 0.1667, 0.435], ["Ga", 0.8333, 0.5, 0.435], ["Ga", 0.0, 0.8333, 0.435], ["Ga", 1.0, 0.3333, 0.435], ["N", 0.0, 0.5, 0.4212], ["N", 0.1667, 0.8333, 0.4212], ["N", 0.0, 0.0, 0.4212], ["N", 0.1667, 0.3333, 0.4212], ["N", 0.3333, 0.6667, 0.4212], ["N", 0.3333, 0.1667, 0.4212], ["N", 0.5, 0.5, 0.4212], ["N", 0.6667, 0.8333, 0.4212], ["N", 0.5, 0.0, 0.4212], ["N", 0.6667, 0.3333, 0.4212], ["N", 0.8333, 0.6667, 0.4212], ["N", 0.8333, 0.1667, 0.4212], ["Ga", 0.0, 0.5, 0.3792], ["Ga", 0.1667, 0.8333, 0.3792], ["Ga", 0.0, 0.0, 0.3792], ["Ga", 0.1667, 0.3333, 0.3792], ["Ga", 0.3333, 0.6667, 0.3792], ["Ga", 0.3333, 0.1667, 0.3792], ["Ga", 0.5, 0.5, 0.3792], ["Ga", 0.6667, 0.8333, 0.3792], ["Ga", 0.5, 0.0, 0.3792], ["Ga", 0.6667, 0.3333, 0.3792], ["Ga", 0.8333, 0.6667, 0.3792], ["Ga", 0.8333, 0.1667, 0.3792], ["N", 0.1667, 0.6667, 0.3655], ["N", 0.3333, 1.0, 0.3655], ["N", 0.1667, 0.1667, 0.3655], ["N", 0.3333, 0.5, 0.3655], ["N", 0.5, 0.8333, 0.3655], ["N", 0.5, 0.3333, 0.3655], ["N", 0.6667, 0.6667, 0.3655], ["N", 0.8333, 1.0, 0.3655], ["N", 0.6667, 0.1667, 0.3655], ["N", 0.8333, 0.5, 0.3655], ["N", 0.0, 0.8333, 0.3655], ["N", 1.0, 0.3333, 0.3655], ["H", 0.3333, 1.0, 0.3436], ["H", 0.1667, 0.1667, 0.3436], ["H", 0.3333, 0.5, 0.3436], ["H", 0.5, 0.8333, 0.3436], ["H", 0.6667, 0.6667, 0.3436], ["H", 0.6667, 0.1667, 0.3436], ["H", 0.8333, 0.5, 0.3436], ["H", 0.0, 0.8333, 0.3436], ["H", 1.0, 0.3333, 0.3436], ["Ga", 0.0031, 0.501, 0.0009], ["Ga", 0.171, 0.8351, 0.9991], ["Ga", 0.0042, 0.0013, 0.9989], ["Ga", 0.1708, 0.3344, 0.0016], ["Ga", 0.3342, 0.6648, 0.001], ["Ga", 0.3373, 0.1678, 1.0], ["Ga", 0.5065, 0.5043, 0.9989], ["Ga", 0.6699, 0.8362, 0.9985], ["Ga", 0.5012, 0.9962, 0.0012], ["Ga", 0.6691, 0.3371, 0.0019], ["Ga", 0.837, 0.6692, 0.0013], ["Ga", 0.8405, 0.1679, 0.0011], ["N", 0.1682, 0.6685, 0.0136], ["N", 0.3368, 0.0014, 0.0134], ["N", 0.1709, 0.1665, 0.0137], ["N", 0.3386, 0.5002, 0.0137], ["N", 0.5019, 0.8328, 0.0144], ["N", 0.5012, 0.3345, 0.0137], ["N", 0.6708, 0.6699, 0.0139], ["N", 0.838, 0.0006, 0.0134], ["N", 0.6688, 0.1664, 0.013], ["N", 0.8363, 0.5018, 0.0143], ["N", 0.0049, 0.8353, 0.0135], ["N", 0.0041, 0.3357, 0.0148], ["Ga", 0.1669, 0.6674, 0.0557], ["Ga", 0.3335, 0.0001, 0.0557], ["Ga", 0.167, 0.1661, 0.0557], ["Ga", 0.3346, 0.5001, 0.0557], ["Ga", 0.5008, 0.8332, 0.0559], ["Ga", 0.4996, 0.3338, 0.0558], ["Ga", 0.6669, 0.6672, 0.0556], ["Ga", 0.8339, 0.9993, 0.0554], ["Ga", 0.6669, 0.1664, 0.0557], ["Ga", 0.8341, 0.5007, 0.0562], ["Ga", 0.001, 0.834, 0.0555], ["Ga", 0.0006, 0.3338, 0.0563], ["N", 0.0, 0.5, 0.0695], ["N", 0.1667, 0.8333, 0.0695], ["N", 0.0, 0.0, 0.0695], ["N", 0.1667, 0.3333, 0.0695], ["N", 0.3333, 0.6667, 0.0695], ["N", 0.3333, 0.1667, 0.0695], ["N", 0.5, 0.5, 0.0695], ["N", 0.6667, 0.8333, 0.0695], ["N", 0.5, 0.0, 0.0695], ["N", 0.6667, 0.3333, 0.0695], ["N", 0.8333, 0.6667, 0.0695], ["N", 0.8333, 0.1667, 0.0695], ["Ga", 0.0, 0.5, 0.1115], ["Ga", 0.1667, 0.8333, 0.1115], ["Ga", 0.0, 0.0, 0.1115], ["Ga", 0.1667, 0.3333, 0.1115], ["Ga", 0.3333, 0.6667, 0.1115], ["Ga", 0.3333, 0.1667, 0.1115], ["Ga", 0.5, 0.5, 0.1115], ["Ga", 0.6667, 0.8333, 0.1115], ["Ga", 0.5, 0.0, 0.1115], ["Ga", 0.6667, 0.3333, 0.1115], ["Ga", 0.8333, 0.6667, 0.1115], ["Ga", 0.8333, 0.1667, 0.1115], ["N", 0.1667, 0.6667, 0.1252], ["N", 0.3333, 1.0, 0.1252], ["N", 0.1667, 0.1667, 0.1252], ["N", 0.3333, 0.5, 0.1252], ["N", 0.5, 0.8333, 0.1252], ["N", 0.5, 0.3333, 0.1252], ["N", 0.6667, 0.6667, 0.1252], ["N", 0.8333, 1.0, 0.1252], ["N", 0.6667, 0.1667, 0.1252], ["N", 0.8333, 0.5, 0.1252], ["N", 0.0, 0.8333, 0.1252], ["N", 1.0, 0.3333, 0.1252], ["Ga", 0.1667, 0.6667, 0.1672], ["Ga", 0.3333, 1.0, 0.1672], ["Ga", 0.1667, 0.1667, 0.1672], ["Ga", 0.3333, 0.5, 0.1672], ["Ga", 0.5, 0.8333, 0.1672], ["Ga", 0.5, 0.3333, 0.1672], ["Ga", 0.6667, 0.6667, 0.1672], ["Ga", 0.8333, 1.0, 0.1672], ["Ga", 0.6667, 0.1667, 0.1672], ["Ga", 0.8333, 0.5, 0.1672], ["Ga", 0.0, 0.8333, 0.1672], ["Ga", 1.0, 0.3333, 0.1672], ["N", 0.0, 0.5, 0.181], ["N", 0.1667, 0.8333, 0.181], ["N", 0.0, 0.0, 0.181], ["N", 0.1667, 0.3333, 0.181], ["N", 0.3333, 0.6667, 0.181], ["N", 0.3333, 0.1667, 0.181], ["N", 0.5, 0.5, 0.181], ["N", 0.6667, 0.8333, 0.181], ["N", 0.5, 0.0, 0.181], ["N", 0.6667, 0.3333, 0.181], ["N", 0.8333, 0.6667, 0.181], ["N", 0.8333, 0.1667, 0.181], ["Ga", 0.0, 0.5, 0.223], ["Ga", 0.1667, 0.8333, 0.223], ["Ga", 0.0, 0.0, 0.223], ["Ga", 0.1667, 0.3333, 0.223], ["Ga", 0.3333, 0.6667, 0.223], ["Ga", 0.3333, 0.1667, 0.223], ["Ga", 0.5, 0.5, 0.223], ["Ga", 0.6667, 0.8333, 0.223], ["Ga", 0.5, 0.0, 0.223], ["Ga", 0.6667, 0.3333, 0.223], ["Ga", 0.8333, 0.6667, 0.223], ["Ga", 0.8333, 0.1667, 0.223], ["N", 0.1667, 0.6667, 0.2367], ["N", 0.3333, 1.0, 0.2367], ["N", 0.1667, 0.1667, 0.2367], ["N", 0.3333, 0.5, 0.2367], ["N", 0.5, 0.8333, 0.2367], ["N", 0.5, 0.3333, 0.2367], ["N", 0.6667, 0.6667, 0.2367], ["N", 0.8333, 1.0, 0.2367], ["N", 0.6667, 0.1667, 0.2367], ["N", 0.8333, 0.5, 0.2367], ["N", 0.0, 0.8333, 0.2367], ["N", 1.0, 0.3333, 0.2367], ["H", 0.3333, 1.0, 0.2586], ["H", 0.1667, 0.1667, 0.2586], ["H", 0.3333, 0.5, 0.2586], ["H", 0.5, 0.8333, 0.2586], ["H", 0.6667, 0.6667, 0.2586], ["H", 0.6667, 0.1667, 0.2586], ["H", 0.8333, 0.5, 0.2586], ["H", 0.0, 0.8333, 0.2586], ["H", 1.0, 0.3333, 0.2586], ["O", 0.1595, 0.3563, 0.6427], ["O", 0.5082, 0.9959, 0.6397], ["Sc", 0.0054, 0.7855, 0.7774], ["Sc", 0.5066, 0.5379, 0.8809], ["O", 0.4461, 0.0812, 0.6841], ["Sc", 0.1511, 0.0213, 0.868], ["O", 0.8498, 0.6725, 0.9606], ["O", 0.5241, 0.6738, 0.9107], ["Hf", 0.3433, 0.9998, 0.9329], ["O", 0.181, 0.5231, 0.799], ["O", 0.158, 0.4839, 0.9095], ["O", 0.5261, 0.1724, 0.9151], ["Hf", 0.0148, 0.3394, 0.937], ["O", 0.0288, 0.0033, 0.9595], ["Hf", 0.8163, 0.0085, 0.6657], ["O", 0.5766, 0.1275, 0.8032], ["Hf", 0.6925, 0.3372, 0.8174], ["O", 0.9931, 0.4895, 0.961], ["Sc", 0.8496, 0.5107, 0.938], ["O", 0.7383, 0.2805, 0.7012], ["Sc", 0.8088, 0.7346, 0.7194], ["O", 0.0104, 0.629, 0.809], ["N", 0.3459, 0.3365, 0.9046], ["O", 0.3438, 0.5092, 0.857], ["O", 0.1684, 0.8445, 0.645], ["O", 0.1525, 0.3169, 0.9622], ["O", 0.3936, 0.8349, 0.8267], ["Sc", 0.4207, 0.0173, 0.7723], ["O", 0.7027, 0.8492, 0.6381], ["O", 0.3281, 0.6613, 0.9619], ["N", 0.8098, 0.4688, 0.8553], ["O", 0.4746, 0.1781, 0.7448], ["Sc", 0.5373, 0.7092, 0.6624], ["O", 0.789, 0.016, 0.8117], ["Sc", 0.1089, 0.6741, 0.7146], ["Hf", 0.1943, 0.8174, 0.8283], ["Sc", 0.1753, 0.177, 0.9363], ["O", 0.8105, 0.7339, 0.795], ["O", 0.6458, 0.4161, 0.7856], ["O", 0.724, 0.5493, 0.7385], ["Hf", 0.1702, 0.2032, 0.6654], ["O", 0.1795, 0.0029, 0.9116], ["Sc", 0.8793, 0.1741, 0.8421], ["O", 0.3088, 0.1881, 0.6422], ["O", 0.7001, 0.1392, 0.8638], ["O", 0.905, 0.1306, 0.7473], ["Sc", 0.6119, 0.5818, 0.7739], ["Sc", 0.1752, 0.6645, 0.9001], ["O", 0.5371, 0.5068, 0.9598], ["Hf", 0.6888, 0.3113, 0.8824], ["Sc", 0.002, 0.0461, 0.7232], ["Sc", 0.7229, 0.7986, 0.8209], ["O", 0.6598, 0.3347, 0.6408], ["N", 0.2185, 0.9101, 0.7893], ["Hf", 0.7675, 0.1253, 0.7759], ["Hf", 0.4769, 0.7867, 0.9382], ["O", 0.9632, 0.8802, 0.7457], ["N", 0.8726, 0.315, 0.8117], ["Sc", 0.6771, 0.1784, 0.9446], ["Sc", 0.3819, 0.1804, 0.707], ["O", 0.5353, 0.6702, 0.8051], ["Hf", 0.484, 0.5164, 0.715], ["Sc", 0.9954, 0.4898, 0.8421], ["O", 0.0435, 0.2062, 0.9119], ["Sc", 0.6576, 0.4984, 0.6614], ["Sc", 0.4976, 0.3476, 0.9336], ["Sc", 0.5036, 0.0405, 0.8429], ["N", 0.4156, 0.6441, 0.6988], ["O", 0.0272, 0.8292, 0.8527], ["O", 0.8031, 0.1588, 0.6427], ["Sc", 0.9187, 0.2952, 0.7154], ["O", 0.8376, 0.6585, 0.641], ["O", 0.1733, 0.0831, 0.7002], ["O", 0.344, 0.6847, 0.645], ["O", 0.6229, 0.723, 0.7393], ["O", 0.4378, 0.4499, 0.754], ["O", 0.55, 0.3723, 0.6995], ["Hf", 0.0059, 0.487, 0.7794], ["O", 0.6348, 0.9301, 0.6879], ["O", 0.8494, 0.7885, 0.909], ["O", 0.9658, 0.7114, 0.6963], ["O", 0.1884, 0.8598, 0.9591], ["O", 0.0005, 0.0203, 0.6426], ["O", 0.5185, 0.5317, 0.6405], ["O", 0.3565, 0.8466, 0.9113], ["O", 0.3476, 0.1702, 0.9585], ["O", 0.5469, 0.2491, 0.85], ["O", 0.314, 0.8219, 0.709], ["O", 0.2977, 0.3622, 0.6929], ["Sc", 0.6864, 0.6915, 0.9375], ["O", 0.0341, 0.6457, 0.7542], ["Sc", 0.0085, 0.8402, 0.9357], ["Sc", 0.6344, 0.1731, 0.6646], ["N", 0.0813, 0.4846, 0.7054], ["O", 0.8454, 0.1852, 0.9614], ["O", 0.3049, 0.9936, 0.8531], ["O", 0.9963, 0.6583, 0.9106], ["O", 0.6856, 0.6735, 0.8575], ["Sc", 0.8543, 0.674, 0.8744], ["Hf", 0.1838, 0.3394, 0.8798], ["Hf", 0.6712, 0.3491, 0.7377], ["O", 0.5803, 0.9819, 0.7571], ["O", 0.657, 0.6427, 0.6871], ["O", 0.1685, 0.6574, 0.8582], ["O", 0.8257, 0.3267, 0.9163], ["N", 0.8307, 0.3265, 0.7557], ["N", 0.6533, 0.8295, 0.9588], ["Sc", 0.3497, 0.887, 0.6671], ["O", 0.0995, 0.1603, 0.8559], ["O", 0.6713, 0.4769, 0.9071], ["Sc", 0.2336, 0.5052, 0.6784], ["O", 0.5003, 0.9921, 0.9591], ["Sc", 0.3539, 0.63, 0.8218], ["Sc", 0.5202, 0.8264, 0.7228], ["Sc", 0.9859, 0.8231, 0.663], ["O", 0.8844, 0.9033, 0.692], ["O", 0.0142, 0.3452, 0.8627], ["O", 0.9781, 0.1711, 0.6898], ["O", 0.6748, 0.342, 0.9614]]}, "structure_after_r2scan": {"lattice_angstrom": [[9.567, 5.524, 0.0], [-9.567, 5.524, 0.0], [0.0, 0.0, 46.594]], "sites_fractional": [["Ga", 0.9978, 0.501, 0.5957], ["Ga", 0.1665, 0.8374, 0.6045], ["Ga", 0.9989, 0.0042, 0.6022], ["Ga", 0.1662, 0.3373, 0.6036], ["Ga", 0.3349, 0.6681, 0.605], ["Ga", 0.3303, 0.1686, 0.6038], ["Ga", 0.4986, 0.5008, 0.6017], ["Ga", 0.6692, 0.8342, 0.5996], ["Ga", 0.4989, 0.9976, 0.601], ["Ga", 0.6617, 0.3298, 0.6013], ["Ga", 0.8306, 0.6673, 0.6018], ["Ga", 0.8257, 0.1645, 0.6036], ["N", 0.1673, 0.6694, 0.5899], ["N", 0.3308, 0.0013, 0.5891], ["N", 0.1644, 0.1705, 0.5886], ["N", 0.3311, 0.5021, 0.589], ["N", 0.4982, 0.8299, 0.5879], ["N", 0.4968, 0.3329, 0.5883], ["N", 0.6665, 0.6657, 0.587], ["N", 0.8346, 0.0051, 0.5878], ["N", 0.6646, 0.1664, 0.5876], ["N", 0.8302, 0.4992, 0.5879], ["N", 0.0001, 0.8358, 0.5894], ["N", 0.9957, 0.3319, 0.5893], ["Ga", 0.1693, 0.6694, 0.5466], ["Ga", 0.3329, 0.0009, 0.5472], ["Ga", 0.1668, 0.1673, 0.547], ["Ga", 0.3331, 0.5006, 0.5471], ["Ga", 0.4995, 0.8325, 0.5465], ["Ga", 0.4987, 0.3329, 0.5467], ["Ga", 0.6664, 0.6662, 0.546], ["Ga", 0.8341, 0.0011, 0.5463], ["Ga", 0.6666, 0.1664, 0.5463], ["Ga", 0.8313, 0.4998, 0.5457], ["Ga", 0.0005, 0.8342, 0.5471], ["Ga", 0.9994, 0.3309, 0.5464], ["N", 0.0, 0.5, 0.5327], ["N", 0.1667, 0.8333, 0.5327], ["N", 0.0, 0.0, 0.5327], ["N", 0.1667, 0.3333, 0.5327], ["N", 0.3333, 0.6667, 0.5327], ["N", 0.3333, 0.1667, 0.5327], ["N", 0.5, 0.5, 0.5327], ["N", 0.6667, 0.8333, 0.5327], ["N", 0.5, 0.0, 0.5327], ["N", 0.6667, 0.3333, 0.5327], ["N", 0.8333, 0.6667, 0.5327], ["N", 0.8333, 0.1667, 0.5327], ["Ga", 0.0, 0.5, 0.4907], ["Ga", 0.1667, 0.8333, 0.4907], ["Ga", 0.0, 0.0, 0.4907], ["Ga", 0.1667, 0.3333, 0.4907], ["Ga", 0.3333, 0.6667, 0.4907], ["Ga", 0.3333, 0.1667, 0.4907], ["Ga", 0.5, 0.5, 0.4907], ["Ga", 0.6667, 0.8333, 0.4907], ["Ga", 0.5, 0.0, 0.4907], ["Ga", 0.6667, 0.3333, 0.4907], ["Ga", 0.8333, 0.6667, 0.4907], ["Ga", 0.8333, 0.1667, 0.4907], ["N", 0.1667, 0.6667, 0.477], ["N", 0.3333, 1.0, 0.477], ["N", 0.1667, 0.1667, 0.477], ["N", 0.3333, 0.5, 0.477], ["N", 0.5, 0.8333, 0.477], ["N", 0.5, 0.3333, 0.477], ["N", 0.6667, 0.6667, 0.477], ["N", 0.8333, 1.0, 0.477], ["N", 0.6667, 0.1667, 0.477], ["N", 0.8333, 0.5, 0.477], ["N", 0.0, 0.8333, 0.477], ["N", 1.0, 0.3333, 0.477], ["Ga", 0.1667, 0.6667, 0.435], ["Ga", 0.3333, 1.0, 0.435], ["Ga", 0.1667, 0.1667, 0.435], ["Ga", 0.3333, 0.5, 0.435], ["Ga", 0.5, 0.8333, 0.435], ["Ga", 0.5, 0.3333, 0.435], ["Ga", 0.6667, 0.6667, 0.435], ["Ga", 0.8333, 1.0, 0.435], ["Ga", 0.6667, 0.1667, 0.435], ["Ga", 0.8333, 0.5, 0.435], ["Ga", 0.0, 0.8333, 0.435], ["Ga", 1.0, 0.3333, 0.435], ["N", 0.0, 0.5, 0.4212], ["N", 0.1667, 0.8333, 0.4212], ["N", 0.0, 0.0, 0.4212], ["N", 0.1667, 0.3333, 0.4212], ["N", 0.3333, 0.6667, 0.4212], ["N", 0.3333, 0.1667, 0.4212], ["N", 0.5, 0.5, 0.4212], ["N", 0.6667, 0.8333, 0.4212], ["N", 0.5, 0.0, 0.4212], ["N", 0.6667, 0.3333, 0.4212], ["N", 0.8333, 0.6667, 0.4212], ["N", 0.8333, 0.1667, 0.4212], ["Ga", 0.0, 0.5, 0.3792], ["Ga", 0.1667, 0.8333, 0.3792], ["Ga", 0.0, 0.0, 0.3792], ["Ga", 0.1667, 0.3333, 0.3792], ["Ga", 0.3333, 0.6667, 0.3792], ["Ga", 0.3333, 0.1667, 0.3792], ["Ga", 0.5, 0.5, 0.3792], ["Ga", 0.6667, 0.8333, 0.3792], ["Ga", 0.5, 0.0, 0.3792], ["Ga", 0.6667, 0.3333, 0.3792], ["Ga", 0.8333, 0.6667, 0.3792], ["Ga", 0.8333, 0.1667, 0.3792], ["N", 0.1667, 0.6667, 0.3655], ["N", 0.3333, 1.0, 0.3655], ["N", 0.1667, 0.1667, 0.3655], ["N", 0.3333, 0.5, 0.3655], ["N", 0.5, 0.8333, 0.3655], ["N", 0.5, 0.3333, 0.3655], ["N", 0.6667, 0.6667, 0.3655], ["N", 0.8333, 1.0, 0.3655], ["N", 0.6667, 0.1667, 0.3655], ["N", 0.8333, 0.5, 0.3655], ["N", 0.0, 0.8333, 0.3655], ["N", 1.0, 0.3333, 0.3655], ["H", 0.3333, 1.0, 0.3436], ["H", 0.1667, 0.1667, 0.3436], ["H", 0.3333, 0.5, 0.3436], ["H", 0.5, 0.8333, 0.3436], ["H", 0.6667, 0.6667, 0.3436], ["H", 0.6667, 0.1667, 0.3436], ["H", 0.8333, 0.5, 0.3436], ["H", 0.0, 0.8333, 0.3436], ["H", 1.0, 0.3333, 0.3436], ["Ga", 0.0016, 0.4991, 0.0005], ["Ga", 0.1691, 0.833, 0.999], ["Ga", 0.0027, 0.9993, 0.9988], ["Ga", 0.1688, 0.3326, 0.0012], ["Ga", 0.3327, 0.6632, 0.0009], ["Ga", 0.3356, 0.166, 0.9998], ["Ga", 0.5053, 0.5023, 0.9989], ["Ga", 0.6681, 0.8344, 0.9981], ["Ga", 0.4991, 0.9941, 0.001], ["Ga", 0.6676, 0.3352, 0.0017], ["Ga", 0.8354, 0.6672, 0.001], ["Ga", 0.8388, 0.1661, 0.001], ["N", 0.1666, 0.6666, 0.0136], ["N", 0.3353, 0.9997, 0.0134], ["N", 0.1695, 0.1651, 0.0137], ["N", 0.3371, 0.4984, 0.0136], ["N", 0.5003, 0.8311, 0.0144], ["N", 0.5, 0.3328, 0.0138], ["N", 0.6697, 0.6684, 0.0138], ["N", 0.8367, 0.999, 0.0134], ["N", 0.6672, 0.1647, 0.0131], ["N", 0.8353, 0.5002, 0.0142], ["N", 0.0034, 0.8333, 0.0135], ["N", 0.0027, 0.3342, 0.0146], ["Ga", 0.1667, 0.6671, 0.0555], ["Ga", 0.3334, 1.0, 0.0555], ["Ga", 0.1668, 0.166, 0.0555], ["Ga", 0.3343, 0.4998, 0.0555], ["Ga", 0.5005, 0.833, 0.0558], ["Ga", 0.4994, 0.3335, 0.0556], ["Ga", 0.6668, 0.6672, 0.0554], ["Ga", 0.8337, 0.9991, 0.0553], ["Ga", 0.6666, 0.1661, 0.0556], ["Ga", 0.834, 0.5006, 0.056], ["Ga", 0.0007, 0.8337, 0.0554], ["Ga", 0.0004, 0.3337, 0.0561], ["N", 0.0, 0.5, 0.0695], ["N", 0.1667, 0.8333, 0.0695], ["N", 0.0, 0.0, 0.0695], ["N", 0.1667, 0.3333, 0.0695], ["N", 0.3333, 0.6667, 0.0695], ["N", 0.3333, 0.1667, 0.0695], ["N", 0.5, 0.5, 0.0695], ["N", 0.6667, 0.8333, 0.0695], ["N", 0.5, 0.0, 0.0695], ["N", 0.6667, 0.3333, 0.0695], ["N", 0.8333, 0.6667, 0.0695], ["N", 0.8333, 0.1667, 0.0695], ["Ga", 0.0, 0.5, 0.1115], ["Ga", 0.1667, 0.8333, 0.1115], ["Ga", 0.0, 0.0, 0.1115], ["Ga", 0.1667, 0.3333, 0.1115], ["Ga", 0.3333, 0.6667, 0.1115], ["Ga", 0.3333, 0.1667, 0.1115], ["Ga", 0.5, 0.5, 0.1115], ["Ga", 0.6667, 0.8333, 0.1115], ["Ga", 0.5, 0.0, 0.1115], ["Ga", 0.6667, 0.3333, 0.1115], ["Ga", 0.8333, 0.6667, 0.1115], ["Ga", 0.8333, 0.1667, 0.1115], ["N", 0.1667, 0.6667, 0.1252], ["N", 0.3333, 1.0, 0.1252], ["N", 0.1667, 0.1667, 0.1252], ["N", 0.3333, 0.5, 0.1252], ["N", 0.5, 0.8333, 0.1252], ["N", 0.5, 0.3333, 0.1252], ["N", 0.6667, 0.6667, 0.1252], ["N", 0.8333, 1.0, 0.1252], ["N", 0.6667, 0.1667, 0.1252], ["N", 0.8333, 0.5, 0.1252], ["N", 0.0, 0.8333, 0.1252], ["N", 1.0, 0.3333, 0.1252], ["Ga", 0.1667, 0.6667, 0.1672], ["Ga", 0.3333, 1.0, 0.1672], ["Ga", 0.1667, 0.1667, 0.1672], ["Ga", 0.3333, 0.5, 0.1672], ["Ga", 0.5, 0.8333, 0.1672], ["Ga", 0.5, 0.3333, 0.1672], ["Ga", 0.6667, 0.6667, 0.1672], ["Ga", 0.8333, 1.0, 0.1672], ["Ga", 0.6667, 0.1667, 0.1672], ["Ga", 0.8333, 0.5, 0.1672], ["Ga", 0.0, 0.8333, 0.1672], ["Ga", 1.0, 0.3333, 0.1672], ["N", 0.0, 0.5, 0.181], ["N", 0.1667, 0.8333, 0.181], ["N", 0.0, 0.0, 0.181], ["N", 0.1667, 0.3333, 0.181], ["N", 0.3333, 0.6667, 0.181], ["N", 0.3333, 0.1667, 0.181], ["N", 0.5, 0.5, 0.181], ["N", 0.6667, 0.8333, 0.181], ["N", 0.5, 0.0, 0.181], ["N", 0.6667, 0.3333, 0.181], ["N", 0.8333, 0.6667, 0.181], ["N", 0.8333, 0.1667, 0.181], ["Ga", 0.0, 0.5, 0.223], ["Ga", 0.1667, 0.8333, 0.223], ["Ga", 0.0, 0.0, 0.223], ["Ga", 0.1667, 0.3333, 0.223], ["Ga", 0.3333, 0.6667, 0.223], ["Ga", 0.3333, 0.1667, 0.223], ["Ga", 0.5, 0.5, 0.223], ["Ga", 0.6667, 0.8333, 0.223], ["Ga", 0.5, 0.0, 0.223], ["Ga", 0.6667, 0.3333, 0.223], ["Ga", 0.8333, 0.6667, 0.223], ["Ga", 0.8333, 0.1667, 0.223], ["N", 0.1667, 0.6667, 0.2367], ["N", 0.3333, 1.0, 0.2367], ["N", 0.1667, 0.1667, 0.2367], ["N", 0.3333, 0.5, 0.2367], ["N", 0.5, 0.8333, 0.2367], ["N", 0.5, 0.3333, 0.2367], ["N", 0.6667, 0.6667, 0.2367], ["N", 0.8333, 1.0, 0.2367], ["N", 0.6667, 0.1667, 0.2367], ["N", 0.8333, 0.5, 0.2367], ["N", 0.0, 0.8333, 0.2367], ["N", 1.0, 0.3333, 0.2367], ["H", 0.3333, 1.0, 0.2586], ["H", 0.1667, 0.1667, 0.2586], ["H", 0.3333, 0.5, 0.2586], ["H", 0.5, 0.8333, 0.2586], ["H", 0.6667, 0.6667, 0.2586], ["H", 0.6667, 0.1667, 0.2586], ["H", 0.8333, 0.5, 0.2586], ["H", 0.0, 0.8333, 0.2586], ["H", 1.0, 0.3333, 0.2586], ["O", 0.1559, 0.3465, 0.6429], ["O", 0.5027, 0.9877, 0.6394], ["Sc", 0.9984, 0.7689, 0.778], ["Sc", 0.5012, 0.5286, 0.8812], ["O", 0.4404, 0.0649, 0.6847], ["Sc", 0.1463, 0.0084, 0.8679], ["O", 0.8458, 0.6674, 0.9606], ["O", 0.5204, 0.6684, 0.9108], ["Hf", 0.3386, 0.9935, 0.9329], ["O", 0.1729, 0.5064, 0.799], ["O", 0.1512, 0.4772, 0.9092], ["O", 0.52, 0.1662, 0.9156], ["Hf", 0.0096, 0.333, 0.9364], ["O", 0.0248, 0.9974, 0.9598], ["Hf", 0.8104, 0.9954, 0.6663], ["O", 0.5686, 0.1115, 0.8036], ["Hf", 0.6825, 0.3211, 0.8177], ["O", 0.9883, 0.4839, 0.9608], ["Sc", 0.8444, 0.5042, 0.9376], ["O", 0.7323, 0.2634, 0.7014], ["Sc", 0.8026, 0.7186, 0.72], ["O", 0.0029, 0.6143, 0.8093], ["N", 0.3405, 0.329, 0.9054], ["O", 0.3389, 0.4957, 0.8571], ["O", 0.1642, 0.8356, 0.6446], ["O", 0.1473, 0.3124, 0.9621], ["O", 0.3871, 0.8194, 0.8272], ["Sc", 0.4149, 0.0037, 0.7729], ["O", 0.6981, 0.8385, 0.6381], ["O", 0.3254, 0.6582, 0.9619], ["N", 0.7998, 0.4557, 0.8554], ["O", 0.4662, 0.1616, 0.7447], ["Sc", 0.5348, 0.6973, 0.6632], ["O", 0.7781, 0.9992, 0.8125], ["Sc", 0.0961, 0.6548, 0.7149], ["Hf", 0.1876, 0.8019, 0.8286], ["Sc", 0.1712, 0.1719, 0.9364], ["O", 0.8012, 0.7186, 0.7947], ["O", 0.6386, 0.3991, 0.7855], ["O", 0.7129, 0.5305, 0.7381], ["Hf", 0.1642, 0.1909, 0.6657], ["O", 0.1751, 0.9952, 0.9118], ["Sc", 0.8671, 0.1594, 0.8425], ["O", 0.3028, 0.177, 0.642], ["O", 0.6897, 0.1262, 0.8645], ["O", 0.8928, 0.1079, 0.7477], ["Sc", 0.6031, 0.5642, 0.7744], ["Sc", 0.1697, 0.6576, 0.8999], ["O", 0.5351, 0.5026, 0.9601], ["Hf", 0.6773, 0.2989, 0.8824], ["Sc", 0.9964, 0.0303, 0.7236], ["Sc", 0.7143, 0.7836, 0.8208], ["O", 0.6581, 0.3262, 0.6406], ["N", 0.2131, 0.8921, 0.7896], ["Hf", 0.7579, 0.1068, 0.7763], ["Hf", 0.4727, 0.7813, 0.9377], ["O", 0.9603, 0.8638, 0.7455], ["N", 0.8626, 0.2995, 0.812], ["Sc", 0.673, 0.1731, 0.9446], ["Sc", 0.3749, 0.1653, 0.7068], ["O", 0.5269, 0.6525, 0.8052], ["Hf", 0.4797, 0.4991, 0.7154], ["Sc", 0.9854, 0.4742, 0.8425], ["O", 0.0389, 0.1987, 0.9121], ["Sc", 0.6585, 0.4899, 0.6619], ["Sc", 0.4922, 0.3412, 0.9338], ["Sc", 0.4953, 0.0244, 0.8433], ["N", 0.4118, 0.6282, 0.6993], ["O", 0.0202, 0.816, 0.8527], ["O", 0.7972, 0.1461, 0.643], ["Sc", 0.9108, 0.2773, 0.7163], ["O", 0.836, 0.6524, 0.6408], ["O", 0.1657, 0.0643, 0.699], ["O", 0.3429, 0.6772, 0.645], ["O", 0.617, 0.7059, 0.7398], ["O", 0.4297, 0.4312, 0.7541], ["O", 0.5445, 0.3551, 0.6987], ["Hf", 0.9978, 0.4711, 0.7798], ["O", 0.6281, 0.9111, 0.6883], ["O", 0.8453, 0.7823, 0.909], ["O", 0.953, 0.6904, 0.6958], ["O", 0.1843, 0.8538, 0.9593], ["O", 0.9948, 0.0097, 0.6426], ["O", 0.5183, 0.5221, 0.6405], ["O", 0.3518, 0.8409, 0.9112], ["O", 0.3436, 0.1658, 0.9588], ["O", 0.5362, 0.2339, 0.8503], ["O", 0.2979, 0.7984, 0.7074], ["O", 0.2927, 0.3462, 0.6932], ["Sc", 0.6823, 0.6861, 0.9374], ["O", 0.0204, 0.6263, 0.7543], ["Sc", 0.004, 0.8348, 0.9355], ["Sc", 0.6276, 0.1624, 0.6649], ["N", 0.0731, 0.4664, 0.706], ["O", 0.8406, 0.1799, 0.9615], ["O", 0.2981, 0.9777, 0.8535], ["O", 0.9901, 0.6508, 0.9104], ["O", 0.6793, 0.6641, 0.8578], ["Sc", 0.8473, 0.6628, 0.8745], ["Hf", 0.1773, 0.3279, 0.8793], ["Hf", 0.6637, 0.3313, 0.7378], ["O", 0.5709, 0.9637, 0.7576], ["O", 0.6526, 0.6298, 0.6874], ["O", 0.1614, 0.6414, 0.8582], ["O", 0.8193, 0.319, 0.9163], ["N", 0.8222, 0.3073, 0.7559], ["N", 0.6496, 0.8261, 0.9585], ["Sc", 0.3429, 0.8715, 0.667], ["O", 0.0997, 0.1501, 0.8562], ["O", 0.6655, 0.4708, 0.9072], ["Sc", 0.2283, 0.4921, 0.6796], ["O", 0.4961, 0.9879, 0.9595], ["Sc", 0.3459, 0.6141, 0.8221], ["Sc", 0.5159, 0.808, 0.7237], ["Sc", 0.9833, 0.8141, 0.664], ["O", 0.8776, 0.8882, 0.6923], ["O", 0.0053, 0.3297, 0.863], ["O", 0.9727, 0.1562, 0.6901], ["O", 0.6707, 0.3365, 0.9616]]}, "definitions": "The barrier for holes is the channel's valence edge less the insulator's, and that for electrons is the insulator's conduction edge less the channel's. By our own rule, the glass's valence edge passes over one filled level for every 20 anions, which in oxides usually puts it 0.2 to 0.7 eV under the highest, and with nitrogen can put it further. Its conduction edge passes over up to as many empty levels that are spread over fewer than ten atoms.", "run_times": ["r²SCAN and HSE06 on the channel's crystal (4 atoms): 11 s on 16 vCPUs (Intel Xeon).", "melt, quench and vibrations of the glass with PET-MAD, 6 runs (103 atoms): 2,882 to 3,126 s each on 4 vCPUs (AMD EPYC).", "r²SCAN relaxation of the glass in the DFT code, 6 runs (103 atoms): 151 to 494 s each on 16 vCPUs (AMD EPYC, Intel Xeon).", "levels of the glass in the DFT code, once with HSE06 and twice with dielectric-dependent PBE0, 6 runs (103 atoms): 310 to 1,137 s each on 16 vCPUs (AMD EPYC, Intel Xeon).", "melt and quench of the insulator on the channel with PET-MAD, 10 runs (287 atoms): 1,203 to 3,699 s each on 16 vCPUs (AMD EPYC).", "r²SCAN relaxation of the stack in the DFT code, 10 runs (377 atoms): 446 to 960 s each on 16 vCPUs (AMD EPYC, Intel Xeon)."]}